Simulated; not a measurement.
{"formula": "Rb3AlF6", "space_group": "C2/m", "property": "effective masses", "method": {"name": "r²SCAN without spin–orbit coupling or phonons, as the bare bands' conductivity masses, averaged over each edge's carriers at 300 K", "program": "The DFT code and BoltzTraP2 26.3.1", "known_error": "We have no test on bands as narrow as its holes', whose masses depend strongly on the functional, and whose real carriers often hop as small polarons, while in our tests the electrons' masses of 12 semiconductors were 8% off HSE06's."}, "notes": ["A carrier's mass is the harmonic mean over directions.", "The distance to the next band is the least at one k-point, among the states within 0.1 eV of the edge.", "A density-of-states mass gives the effective density of states at 300 K, and can lie under the conductivity mass where a band isn't parabolic.", "Coordinates of k are in the reciprocal axes of the conventional cell.", "The remaining notes are on the crystal's structure and ground state.", "The crystal lies 9 meV per atom above another structure of this formula, one from OQMD in space group I4/m.", "The gap of a halide in r²SCAN is typically 25 to 35% too narrow, by our tests."], "structure": {"cell": {"a": 10.717, "b": 6.159, "c": 6.374, "beta": 124.48}, "sites": [["Rb", "2a", 0, 0, 0], ["Rb", "4i", 0.2443, 0, 0.7396], ["Al", "2d", 0, 0.5, 0.5], ["F", "4i", 0.3011, 0, 0.2358], ["F", "8j", 0.0379, 0.2915, 0.3412]], "relaxed_in": "r²SCAN", "starting_structure": "a calculated one from the Alexandria database"}, "values": {"electron_mass_mₑ": 0.51, "electron_masses_by_direction_mₑ": {"at 2° from c": 0.52, "across that direction": 0.5}, "electron_density_of_states_mass_mₑ": 0.5, "effective_density_of_conduction_states_at_300_K_per_cm3": 9e+18, "conduction_bottom_at": "Γ", "distance_to_the_next_conduction_band_eV": 2.24, "hole_mass_mₑ": 25, "hole_masses_by_direction_mₑ": {"at 5° from a": 20, "at 5° from the normal to the ab plane": 23, "along b": 38}, "hole_density_of_states_mass_mₑ": 15, "effective_density_of_valence_states_at_300_K_per_cm3": 1.5e+21, "valence_top_at": "zone-boundary point k = (0, 0, 0.5)", "distance_to_the_next_valence_band_eV": 0.0}, "ground_state": {"method": "r²SCAN", "program": "dft", "energy_above_hull_meV_per_atom": 9, "magnetic_order": "none"}, "notes_on_the_results": {"notes": ["The remaining notes are on the crystal's structure and ground state.", "The crystal's relaxation began in space group P2_1/c with 20 atoms in the primitive cell, and ended within 0.03 Å of the higher symmetry of space group C2/m."]}, "run_times": {"this_property": ["r²SCAN single point with band energies (10 atoms, 48 k-points, bands at 88 k-points): 12 s on 4 vCPUs (Intel Xeon).", "r²SCAN single point with band energies, 4 runs (10 atoms, 48 k-points): from 7 s (bands at 146 k-points) to 12 s (bands at 234 k-points) on 16 vCPUs (Intel Xeon), summing to 36 s.", "BoltzTraP2, band interpolation and Boltzmann transport (10 atoms, 6 bands, 428 irreducible k-points): 8 s on 4 vCPUs (AMD EPYC).", "Together these used 11 vCPU-minutes."]}}